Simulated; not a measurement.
{"formula": "ScZn2In", "space_group": "Amm2", "property": "relaxed structure and formation energy", "method": {"name": "r²SCAN", "program": "dft", "known_error": "On alloys and other crystals with few anions or none in our tests, it missed measured formation enthalpies by 0.05 eV per atom and volumes by 1.5% on average. Its competing phases and elements may have used any of our builds. Put on one zero, their energies agreed within 0.13 meV per atom in nine of ten, but about one magnetic run in fifty ended in another state."}, "notes": ["The hull is built from a list of measured and predicted phases of these elements, in the same method. Most of those were relaxed by a learned potential and then loosely by DFT, which in a few left the potential's cell as it was.", "In our tests the cohesive energies of 22 transition metals missed by 0.4 eV per atom on average, and a compound carries its elements' errors in proportion.", "The states at the Fermi level are averaged over about 0.1 eV.", "A label such as Sc1 counts that element's sites, in the structure's order.", "The formation energy is relative to hcp Sc (ferromagnetic in r²SCAN, unlike the real metal; the moments lower that metal by about 40 meV per Sc atom), hcp Zn and tetragonal In.", "Our list of phases has no other structure of this formula, so none was compared."], "caution": "Some of these results are doubtful; see the notes after them.", "values": {"formation_energy_eV_per_atom": -0.306, "energy_above_hull_meV_per_atom": 77, "cohesive_energy_eV_per_atom": 2.65, "band_gap_eV": 0.0, "states_at_fermi_level_per_eV_per_atom": 0.35, "unenhanced_sommerfeld_coefficient_mJ_per_K2_per_mol_of_atoms": 0.81, "density_g_per_cm3": 6.56, "volume_Å3_per_atom": 18.38, "magnetic_order": "none", "dimensions_of_bonding": 3, "is_polar": true, "nearest_neighbours_Å": {"Zn–Zn": 2.73, "Sc–Zn": 2.79, "Zn–In": 2.86}, "neighbours": {"Sc1": "8 Zn at 2.90 to 3.29 Å, 4 In at 2.93 Å and 2 Sc at 3.68 Å", "Sc2": "8 Zn (2 at 2.79, 4 at 2.95 and 2 at 3.27 Å), 4 In (2 at 2.96 and 2 at 3.07 Å) and 2 Sc at 3.68 Å", "Zn1": "4 Sc (2 at 2.79 and 2 at 3.29 Å), 4 Zn (2 at 2.81 and 2 at 3.26 Å) and 4 In at 2.86 Å [distorted anticuboctahedron]", "Zn2": "4 Zn at 2.73 Å, 4 Sc (2 at 2.90 and 2 at 3.27 Å) and 4 In (2 at 3.00 and 2 at 3.02 Å) [anticuboctahedron]", "Zn3": "5 Zn (4 at 2.73 to 2.81 and 1 at 3.26 Å), 4 Sc (1 at 2.92, 2 at 2.95 and 1 at 3.11 Å) and 2 In at 2.94 Å", "In": "6 Zn at 2.86 to 3.02 Å, 1 In at 2.90 Å and 4 Sc (2 at 2.93, 1 at 2.96 and 1 at 3.07 Å)"}, "lowest_mixture_of_other_formulas": [{"formula": "ScZnIn", "space_group": "P6_3mc", "share_of_atoms": 0.48, "formation_energy_eV_per_atom": -0.479, "structure_is_from": "OQMD"}, {"formula": "Sc3Zn17", "space_group": "Im-3", "share_of_atoms": 0.4, "formation_energy_eV_per_atom": -0.263, "structure_is_from": "the Materials Project"}, {"formula": "ScIn3", "space_group": "Pm-3m", "share_of_atoms": 0.12, "formation_energy_eV_per_atom": -0.396, "structure_is_from": "the Materials Project"}], "energy_above_that_mixture_meV_per_atom": 77}, "structure": {"cell": {"a": 4.475, "b": 6.513, "c": 10.091}, "sites": [["Sc", "2a", 0, 0, 0], ["Sc", "2b", 0.5, 0, 0.2893], ["Zn", "2a", 0, 0, 0.4538], ["Zn", "2b", 0.5, 0, 0.8169], ["Zn", "4d", 0, 0.2132, 0.7458], ["In", "4e", 0.5, 0.2229, 0.557]], "relaxed_in": "r²SCAN", "before_relaxation": {"source": "a calculated one from the Open Quantum Materials Database", "space_group": "Amm2", "cell": {"a": 4.601, "b": 6.172, "c": 10.54}, "sites": [["Sc", "2a", 0, 0, 0], ["Sc", "2b", 0.5, 0, 0.3375], ["Zn", "2a", 0, 0, 0.4946], ["Zn", "2b", 0.5, 0, 0.8344], ["Zn", "4d", 0, 0.2415, 0.762], ["In", "4e", 0.5, 0.2437, 0.5925]]}}, "notes_on_the_results": {"notes": ["DFT reaches this structure both by itself and after a learned potential has taken the relaxation's first steps. No distortion of lower symmetry was looked for, except any that an order of spins or orbitals brings, so the crystal may be unstable against one.", "The crystal's relaxation moved far from the starting structure.", "No lower state came from starting with parallel or opposed spins."]}, "run_times": {"relaxation_and_ground_state": ["The learned potential PET-MAD, first guess at the structure, which DFT may not use (8 atoms): 11 s on 4 vCPUs (AMD EPYC).", "r²SCAN single point, 9 runs (8 atoms): from 16 s (256 k-points, light settings) to 33 s (240 k-points, spin-polarised, light settings) on 4 vCPUs (Intel Xeon), summing to 3.6 min.", "r²SCAN single point, 4 runs (16 atoms, spin-polarised, light settings): from 10 s (120 k-points) to 19 s (128 k-points) on 16 vCPUs, summing to 58 s.", "r²SCAN relaxation, 3 runs (8 atoms): from 7 s (252 k-points, 7 steps) to 24 s (576 k-points, 6 steps) on 16 vCPUs, summing to 50 s.", "r²SCAN relaxation (8 atoms, 90 k-points, 5 steps): 11 s on 4 vCPUs (AMD EPYC).", "r²SCAN single point with band energies (8 atoms, 288 k-points, bands at 257 k-points): 19 s on 16 vCPUs (Intel Xeon).", "Together these used 50 vCPU-minutes."]}}